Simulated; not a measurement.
{"formula": "EuCo2P2", "space_group": "I4/mmm", "property": "magnetic moments under pressure", "method": {"name": "r²SCAN, from cells of slightly less and more volume with the shape and atoms relaxed, at 0 K", "program": "dft", "known_error": "In our tests of r²SCAN on three strongly magnetic metals, the net moment's fall with pressure was within 12% of the measured one in two of them, but three times too small in YFe₂, and in 29 crystals whose d ln m/d ln V was 1 or more, another meta-GGA found no magnetic order in half, and typically differed by a factor of two in the rest."}, "notes": ["The remaining notes are on the crystal's structure and ground state.", "r²SCAN puts Eu's filled 4f levels too high, which narrows the gap of a compound of divalent Eu or closes it, and its volume can be 5% too small.", "r²SCAN can give a metal moments that are too large, or that the real one lacks, and can choose the wrong order."], "caution": "The crystal's structure or ground state is in some doubt; see the notes after the results.", "structure": {"cell": {"a": 3.778, "c": 10.804}, "sites": [["Eu", "2a", 0, 0, 0], ["Co", "4d", 0, 0.5, 0.25], ["P", "4e", 0, 0, 0.3531]], "relaxed_in": "r²SCAN", "starting_structure": "a calculated one from the Materials Project"}, "values": {"log_moment_slope_with_log_volume": -0.31, "hydrostatic_bulk_modulus_GPa": 73.0}, "ground_state": {"method": "r²SCAN", "program": "dft", "energy_above_hull_meV_per_atom": 0, "magnetic_order": "ferromagnetic", "kind_of_order_is_decided_in_this_method": false}, "notes_on_the_results": {"notes": ["With 2% less and more volume (steps of 0.02 in ln V), and the shape and atoms relaxed, in the same magnetic order, the pressure changes by +1.35 and −1.57 GPa, which is a bulk modulus of 73.0 GPa. Each 1% of volume changes a by −0.02% and c by 1.04%.", "The integral of the spin density's size, which is 1.69 μB per atom, changes by +0.74% when squeezed and by −0.49% when stretched, so d ln m/d ln V is −0.31. The net moment changes by +0.070 and −0.044 μB per formula unit.", "The remaining notes are on the crystal's structure and ground state.", "Learned potentials relaxed some other structures of this formula and put them higher, and DFT didn't calculate them, so one may still be lower.", "The magnetic order is undecided, since the lowest states are too close to rank with confidence."]}, "run_times": {"this_property": ["r²SCAN relaxation in a fixed cell, 7 runs (5 atoms, 1,125 k-points, spin-polarised): from 8 s to 15 s (both of those: 3 steps) on 16 vCPUs (AMD EPYC), summing to 78 s."]}}